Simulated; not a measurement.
{"formula": "Hg2V2O7", "space_group": "Pnma", "property": "relaxed structure and formation energy", "method": {"name": "r²SCAN", "program": "dft", "known_error": "On oxides and halides in our tests, it missed measured formation enthalpies by 0.07 eV per atom and volumes by 1% on average. Its competing phases and elements may have used any of our builds. Put on one zero, their energies agreed within 0.13 meV per atom in nine of ten, but about one magnetic run in fifty ended in another state."}, "notes": ["A learned potential took the relaxation's first steps, and DFT finished it. No distortion of lower symmetry was looked for, except any that an order of spins or orbitals brings, so the crystal may be unstable against one.", "The values with spin–orbit coupling rest on a further run, with no atom moved. All the others leave it out.", "The hull is built from a list of measured and predicted phases of these elements, in the same method. Most of those were relaxed by a learned potential and then loosely by DFT, which in a few left the potential's cell as it was.", "In our tests the cohesive energies of 22 transition metals missed by 0.4 eV per atom on average, and a compound carries its elements' errors in proportion.", "A label such as Hg1 counts that element's sites, in the structure's order.", "The formation energy is relative to solid Hg, bcc V and O₂ molecules.", "The gap in r²SCAN is typically 20 to 30% too narrow, by our tests."], "structure": {"cell": {"a": 7.138, "b": 3.605, "c": 21.87}, "sites": [["Hg", "4c", 0.0339, 0.25, 0.1276], ["Hg", "4c", 0.227, 0.25, 0.7524], ["V", "4c", 0.0244, 0.25, 0.3819], ["V", "4c", 0.2954, 0.25, 0.9802], ["O", "4c", 0.0934, 0.25, 0.9456], ["O", "4c", 0.1262, 0.25, 0.4713], ["O", "4c", 0.2248, 0.25, 0.3416], ["O", "4c", 0.2564, 0.25, 0.0565], ["O", "4c", 0.3594, 0.25, 0.1719], ["O", "4c", 0.4714, 0.25, 0.9059], ["O", "4c", 0.4722, 0.25, 0.7014]], "relaxed_in": "r²SCAN", "before_relaxation": {"source": "a measured one from the Crystallography Open Database", "space_group": "Pnma", "cell": {"a": 7.156, "b": 3.636, "c": 21.52}, "sites": [["Hg", "4c", 0.037, 0.25, 0.129], ["Hg", "4c", 0.2276, 0.25, 0.754], ["V", "4c", 0.0267, 0.25, 0.3822], ["V", "4c", 0.3069, 0.25, 0.9805], ["O", "4c", 0.1042, 0.25, 0.9465], ["O", "4c", 0.1215, 0.25, 0.4695], ["O", "4c", 0.2318, 0.25, 0.3396], ["O", "4c", 0.2588, 0.25, 0.0613], ["O", "4c", 0.357, 0.25, 0.1773], ["O", "4c", 0.47, 0.25, 0.9048], ["O", "4c", 0.4716, 0.25, 0.699]]}}, "values": {"formation_energy_eV_per_atom": -1.761, "energy_above_hull_meV_per_atom": 0, "cohesive_energy_eV_per_atom": 4.5, "band_gap_eV": 1.88, "gap_is_direct": false, "least_direct_gap_eV": 1.89, "density_g_per_cm3": 7.26, "volume_Å3_per_atom": 12.79, "magnetic_order": "none", "formation_energy_with_spin_orbit_eV_per_atom": -1.756, "band_gap_with_spin_orbit_eV": 1.83, "least_direct_gap_with_spin_orbit_eV": 1.83, "dimensions_of_bonding": 3, "is_polar": false, "nearest_neighbours_Å": {"V–O": 1.63, "Hg–O": 2.08}, "neighbours": {"Hg1": "7 O at 2.22 to 2.58 Å", "Hg2": "6 O (2 at 2.08, 2 at 2.59 and 2 at 2.68 Å, the nearest two 177° apart)", "V1": "6 O (5 at 1.66 to 2.09 and 1 at 2.34 Å) [VO₆ octahedron, uneven bonds, angles 74 to 103°]", "V2": "6 O (2 at 1.63 to 1.69, 3 at 1.90 to 2.05 and 1 at 2.59 Å, the nearest two 108° apart) [VO₆ octahedron, uneven bonds, angles 75 to 108°]", "O1": "1 V at 1.63 Å and 2 Hg at 2.58 Å", "O2": "4 V (2 at 1.90, 1 at 2.09 and 1 at 2.59 Å)", "O3": "1 V at 1.68 Å and 3 Hg (1 at 2.31 and 2 at 2.68 Å)", "O4": "2 V at 1.69 and 2.34 Å and 1 Hg at 2.22 Å", "O5": "1 V at 1.66 Å and 3 Hg (1 at 2.52 and 2 at 2.59 Å)", "O6": "3 V (2 at 1.88 and 1 at 2.05 Å)", "O7": "4 Hg (2 at 2.08 and 2 at 2.42 Å, the nearest two 118° apart)"}, "shortest_distances_of_other_pairs_Å": {"V–V": 3.09, "Hg–V": 3.51, "Hg–Hg": 3.57}, "lowest_mixture_of_other_formulas": [{"formula": "HgV2O6", "space_group": "Pbca", "share_of_atoms": 0.818, "formation_energy_eV_per_atom": -2.052, "structure_is_from": "the Materials Project"}, {"formula": "HgO", "space_group": "Pnma", "share_of_atoms": 0.182, "formation_energy_eV_per_atom": -0.403, "structure_is_from": "the Materials Project"}], "energy_above_that_mixture_meV_per_atom": -9}, "measured": ["Measured at an unlisted temperature: a = 7.156 Å, b = 3.636 Å and c = 21.520 Å (Quarton et al., Acta Crystallographica B 29, 567, 1973; COD 2107133). The relaxed volume is 0.5% larger. In the measured cell, the relaxed fractional coordinates put every atom within 0.12 Å of its measured place.", "Measured: volume 12.73 Å³/atom (diffraction)."], "notes_on_the_results": {"notes": ["Through its 7 O, Hg1 shares edges with 6 Hg and 1 V, and corners with 4 V. Through its 6 O, Hg2 shares edges with 6 Hg, and corners with 2 Hg (Hg–O–Hg 118°) and 4 V. Through its 6 O, V1 shares edges with 1 Hg and 3 V, and corners with 5 Hg and 2 V (V–O–V 147°). Through its 6 O, V2 shares edges with 5 V, and corners with 3 Hg and 2 V (V–O–V 144°).", "Another structure of this formula, one built by analogy with a form of Cd₂V₂O₇, in space group C2/m, lies 2 meV per atom above the crystal, which counts as a tie, and its volume is about 15% larger.", "The relaxed crystal is itself among the listed phases, one from the Materials Project, and the Materials Project or the COD lists a sample in its space group.", "No moments survive from a start with parallel spins.", "The band gap is indirect, from a point near k = (0, 0.47, 0) to Γ. The least direct gap lies at Γ. Here k is in the reciprocal axes of the conventional cell."]}, "run_times": {"relaxation_and_ground_state": ["The learned potential PET-OMat, first guess at the structure, which DFT may not use (44 atoms): 15 s on 4 vCPUs (AMD EPYC).", "r²SCAN single point, 2 runs (44 atoms): 39 s (18 k-points) and 44 s (20 k-points, spin-polarised) on 4 vCPUs.", "r²SCAN single point (44 atoms, 80 k-points): 26 s on 16 vCPUs (AMD EPYC).", "r²SCAN relaxation (44 atoms, 20 k-points, 11 steps): 26 s on 16 vCPUs (AMD EPYC).", "r²SCAN single point with band energies (44 atoms, 20 k-points, bands at 63 k-points): 29 s on 16 vCPUs (AMD EPYC).", "r²SCAN single point with band energies, 2 runs (44 atoms, 20 k-points): 43 s (bands at 20 k-points) and 73 s (bands at 18 k-points) on 4 vCPUs (Intel Xeon).", "r²SCAN+SOC single point with band energies (44 atoms, 18 k-points, bands at 14 k-points): 62 s on 16 vCPUs (AMD EPYC).", "Together these used 52 vCPU-minutes."]}}